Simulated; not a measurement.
{"formula": "MgMn2(BO3)2", "space_group": "R-3", "property": "orbital make-up of the electronic states", "method": {"name": "r²SCAN+U (U = 1.7 eV on Mn), with Löwdin's projections of the states", "program": "our DFT code", "known_error": "In our tests on eleven compounds of Cr to Ni, VASP's U, which acts on other orbitals than our DFT code's, gave the d states 1 to 9 points more of the valence edge, in one made the lowest empty state another band's, and moved the d states' centre up by up to 0.4 eV and the anion's p down by up to 0.6 in the five where those were compared, while another choice of orbitals often changes a share by 10 to 60% of itself."}, "notes": ["Our DFT code projects the states on free atoms' orbitals, made orthogonal by Löwdin's method, and our own script averages over energy, so counts and shares are approximate.", "A shell's centre is the mean energy of the middle 80% of its filled states, over all its element's atoms, and its marks are the means around their 10% and 90% points. Its count includes its share of the bonds, so a formally empty shell has one too.", "What a shell has below the lowest energy that is counted, as in the 2s bands of N, O and F, is left out, so its count can be short.", "Energies are from the valence-band top, and states are counted down to −12 eV. A shell may have gaps between its marks, so its centre is a mean and needn't be a level. Weight in a distant band can pull a mark far out, and the centre too.", "The U lowers the filled states of the shell that it acts on and raises the empty ones, so these figures depend on its size.", "The shares of the highest filled and the lowest empty state are means over any states that are degenerate with them. Those within 0.3 eV can differ, since a flatter band nearby can outweigh that state.", "The remaining notes are on the crystal's structure and ground state.", "In our tests on oxides of divalent Mn or Ni, the gap in r²SCAN with a U was mostly too narrow, by up to 1.8 eV.", "r²SCAN+U can choose the wrong magnetic order, or give one to a crystal that really has none."], "caution": "Some of these results are doubtful; see the notes after them.", "structure": {"cell": {"a": 4.861, "c": 15.802}, "sites": [["Mg", "3a", 0, 0, 0], ["Mn", "6c", 0, 0, 0.1933], ["B", "6c", 0, 0, 0.4146], ["O", "18f", 0.0303, 0.4054, 0.2499]], "relaxed_in": "r²SCAN+U (U = 1.7 eV on Mn)", "starting_structure": "a calculated one from the Alexandria database"}, "values": {"filled_shells": {"Mn 3d": {"electrons_per_atom": 5.2, "centre_eV": -2.35, "lower_mark_eV": -4.8, "upper_mark_eV": -0.3}, "B 2p": {"electrons_per_atom": 1.0, "centre_eV": -5.52, "lower_mark_eV": -6.6, "upper_mark_eV": -3.0}, "O 2p": {"electrons_per_atom": 5.1, "centre_eV": -3.86, "lower_mark_eV": -6.8, "upper_mark_eV": -1.3}}, "shares_within_0.3_eV_of_the_valence_band_top_percent": {"O 2p": 53, "Mn 3d": 43, "B 2p": 1, "the rest": 3}, "shares_within_0.3_eV_of_the_conduction_band_bottom_percent": {"B 2p": 7, "O 2p": 4, "Mn 3d": 2, "the rest": 87}, "shares_of_the_highest_filled_state_percent": {"O 2p": 55, "Mn 3d": 42, "B 2p": 1, "the rest": 3}, "shares_of_the_lowest_empty_state_percent": {"B 2p": 5, "O 2p": 2, "the rest": 92}}, "ground_state": {"method": "r²SCAN+U", "program": "our DFT code", "energy_above_hull_meV_per_atom": 8, "magnetic_order": "antiferromagnetic"}, "notes_on_the_results": {"notes": ["The rest of the states lies in shells that aren't named, such as most elements' outer s, or in no orbital, as between the atoms. At the conduction-band bottom it is so large that the named shells are a poor description. Most metals' empty p shells aren't projected on, so their neighbours' counts and shares take in part of that weight.", "The remaining notes are on the crystal's structure and ground state.", "The crystal's relaxation moved far from the starting structure.", "The crystal's relaxation began in space group P-1 with 11 atoms in the primitive cell, and ended within 0.03 Å of the higher symmetry of space group R-3."]}, "run_times": {"this_property": ["Our DFT code, r²SCAN+U single point with density of states (11 atoms, 7×7×7 k-mesh, 15×15×15 k-mesh for the density of states, spin-polarised): 69 s on 16 vCPUs (AMD EPYC)."]}}